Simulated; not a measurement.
{"formula": "Ga5Sn", "space_group": "Cmmm", "property": "relaxed structure and formation energy", "method": {"name": "r²SCAN", "program": "dft", "known_error": "On alloys and other crystals with few anions or none in our tests, it missed measured formation enthalpies by 0.05 eV per atom and volumes by 1.5% on average. Its competing phases and elements may have used any of our builds. Put on one zero, their energies agreed within 0.13 meV per atom in nine of ten, but about one magnetic run in fifty ended in another state."}, "notes": ["A learned potential took the relaxation's first steps, and DFT finished it. No distortion of lower symmetry was looked for, except any that an order of spins or orbitals brings, so the crystal may be unstable against one.", "The values with spin–orbit coupling rest on a further run, with no atom moved. All the others leave it out.", "The hull is built from a list of measured and predicted phases of these elements, in the same method. Most of those were relaxed by a learned potential and then loosely by DFT, which in a few left the potential's cell as it was.", "The states at the Fermi level are averaged over about 0.1 eV.", "A label such as Ga1 counts that element's sites, in the structure's order.", "The formation energy is relative to α-Ga and grey Sn.", "Our list of phases has no other structure of this formula, so none was compared.", "r²SCAN puts grey tin, the reference for Sn, about 0.1 eV per atom too far below white tin, the metal (against the real difference in Mehl et al., arXiv:2010.07168). So a metal's formation energy can be about 0.1 eV too high for each Sn atom, as our fit to measured intermetallics also finds, with a wide scatter. That changes its energy above the hull only where elemental Sn is a competing phase."], "values": {"formation_energy_eV_per_atom": 0.171, "energy_above_hull_meV_per_atom": 171, "cohesive_energy_eV_per_atom": 2.74, "band_gap_eV": 0.0, "states_at_fermi_level_per_eV_per_atom": 0.35, "unenhanced_sommerfeld_coefficient_mJ_per_K2_per_mol_of_atoms": 0.83, "density_g_per_cm3": 6.56, "volume_Å3_per_atom": 19.7, "magnetic_order": "none", "formation_energy_with_spin_orbit_eV_per_atom": 0.172, "band_gap_with_spin_orbit_eV": 0.0, "states_at_fermi_level_with_spin_orbit_per_eV_per_atom": 0.35, "dimensions_of_bonding": 3, "is_polar": false, "nearest_neighbours_Å": {"Ga–Ga": 2.74, "Ga–Sn": 3.02}, "neighbours": {"Ga1": "8 Ga (4 at 2.84 and 4 at 3.29 Å) and 4 Sn at 3.13 Å [cuboctahedron]", "Ga2": "10 Ga at 2.74 to 3.29 Å and 2 Sn at 3.02 Å [cuboctahedron]", "Ga3": "10 Ga at 2.74 to 3.20 Å and 2 Sn at 3.13 Å [cuboctahedron]", "Sn": "12 Ga (4 at 3.02 and 8 at 3.13 Å) [cuboctahedron]"}, "lowest_mixture_of_other_formulas": [{"formula": "Ga", "share_of_atoms": 0.833}, {"formula": "Sn", "share_of_atoms": 0.167}], "energy_above_that_mixture_meV_per_atom": 171}, "structure": {"cell": {"a": 4.806, "b": 12.269, "c": 4.009}, "sites": [["Ga", "2a", 0, 0, 0], ["Ga", "4i", 0, 0.3164, 0], ["Ga", "4j", 0, 0.1641, 0.5], ["Sn", "2c", 0.5, 0, 0.5]], "relaxed_in": "r²SCAN", "before_relaxation": {"source": "a calculated one from the Alexandria database", "space_group": "Cmmm", "cell": {"a": 4.754, "b": 12.26, "c": 4.213}, "sites": [["Ga", "2a", 0, 0, 0], ["Ga", "4i", 0, 0.3203, 0], ["Ga", "4j", 0, 0.1664, 0.5], ["Sn", "2c", 0.5, 0, 0.5]]}}, "notes_on_the_results": {"notes": ["The relaxed crystal is itself among the listed phases, one from Alexandria.", "No moments survive from a start with parallel spins."]}, "run_times": {"relaxation_and_ground_state": ["The learned potential PET-MAD, first guess at the structure, which DFT may not use (6 atoms): 10 s on 4 vCPUs (AMD EPYC).", "r²SCAN single point, 3 runs (6 atoms): from 9 s (280 k-points, light settings) to 11 s (280 k-points, spin-polarised, light settings) on 4 vCPUs (AMD EPYC), summing to 30 s.", "r²SCAN relaxation (6 atoms, 336 k-points, 21 steps): 60 s on 4 vCPUs (AMD EPYC).", "r²SCAN relaxation (6 atoms, 720 k-points, 13 steps): 20 s on 16 vCPUs (AMD EPYC).", "r²SCAN single point with band energies (6 atoms, 384 k-points, bands at 304 k-points): 8 s on 16 vCPUs (AMD EPYC).", "r²SCAN single point with density of states (6 atoms, 189 k-points, 1,512-point k-mesh for the density of states): 11 s on 4 vCPUs (AMD EPYC).", "r²SCAN+SOC single point with density of states (6 atoms, 189 k-points, 1,512-point k-mesh for the density of states): 20 s on 16 vCPUs (AMD EPYC).", "Together these used 20 vCPU-minutes."]}}